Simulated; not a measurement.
{"formula": "SrLa14Y", "space_group": "P4/mmm", "property": "magnetic moments under pressure", "method": {"name": "r²SCAN, from cells of slightly less and more volume with the shape and atoms relaxed, at 0 K", "program": "dft", "known_error": "In our tests of r²SCAN on three strongly magnetic metals, the net moment's fall with pressure was within 12% of the measured one in two of them, but three times too small in YFe₂, and in 29 crystals whose d ln m/d ln V was 1 or more, another meta-GGA found no magnetic order in half, and typically differed by a factor of two in the rest."}, "notes": ["The remaining notes are on the crystal's structure and ground state.", "r²SCAN can give a metal moments that are too large, or that the real one lacks, and can choose the wrong order."], "values": {"log_moment_slope_with_log_volume": 1.52, "hydrostatic_bulk_modulus_GPa": 22.4}, "structure": {"cell": {"a": 7.641, "c": 10.685}, "sites": [["Sr", "1a", 0, 0, 0], ["La", "1b", 0, 0, 0.5], ["La", "1d", 0.5, 0.5, 0.5], ["La", "2e", 0, 0.5, 0.5], ["La", "2f", 0, 0.5, 0], ["La", "8r", 0.2583, 0.2583, 0.257], ["Y", "1c", 0.5, 0.5, 0]], "relaxed_in": "r²SCAN", "starting_structure": "a calculated one from the Alexandria database"}, "ground_state": {"method": "r²SCAN", "program": "dft", "energy_above_hull_meV_per_atom": 19, "magnetic_order": "antiferromagnetic"}, "notes_on_the_results": {"notes": ["With 2% less and more volume (steps of 0.02 in ln V), and the shape and atoms relaxed, in the same magnetic order, the pressure changes by +0.46 and −0.44 GPa, which is a bulk modulus of 22.4 GPa. Each 1% of volume changes a by 0.38% and c by 0.24%.", "The integral of the spin density's size, which is 0.76 μB per atom, changes by −3.19% when squeezed and by +2.89% when stretched, so d ln m/d ln V is 1.52."]}, "run_times": {"this_property": ["r²SCAN relaxation in a fixed cell, 5 runs (32 atoms, 100 k-points, spin-polarised): from 4.1 min (1 step) to 7.6 min (3 steps) on 16 vCPUs (Intel Xeon), summing to 30 min."]}}